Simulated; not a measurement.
{"formula": "Ti3VS4", "space_group": "P2/m", "property": "magnetic ground state among collinear orders", "method": {"name": "r²SCAN", "program": "dft", "known_error": "On metals of V to Ni other than oxides and halides in our tests, it told rightly whether a magnet has a net moment or is an antiferromagnet in 82 of 96, made strong magnets' net moments 14% too large on average, and gave moments to 13 of 22 that have no magnetic order. Its competing phases and elements may have used any of our builds. Put on one zero, their energies agreed within 0.13 meV per atom in nine of ten, but about one magnetic run in fifty ended in another state."}, "notes": ["The moments are spins alone, and a site's is that within a sphere whose radius is about 0.4 of its atom's shortest bond.", "A label such as Ti1 counts that element's sites, in the structure's order.", "Moments that are too large can reverse the polarisation's sign, as they do in iron.", "In our tests r²SCAN made most magnetic metals' net moments too large, a few by over half. A weak moment can be several times too large, and even a large one may not be real.", "Without a U, r²SCAN can turn an insulating sulfide or selenide with moments into a metal, as r²SCAN did GaV₄S₈ in our tests, though most such metals had no gap in HSE06 either."], "caution": "Some of these results are doubtful; see the notes after them.", "values": {"magnetic_order": "ferrimagnetic", "kind_of_order_is_decided_in_this_method": false, "net_moment_μB_per_formula_unit": 0.89, "magnetisation_T": 0.085, "site_moments_μB": {"Ti1": -0.75, "Ti2": -0.88, "Ti3": 0.56, "V": 1.97}, "spin_polarisation_at_fermi_level_percent": -6, "list_of_orders": [{"order": "the ground state's order (spins opposed in none of the Ti1–Ti2 pairs at 3.12 Å, none of the Ti3–V pairs at 3.12 Å, all of the Ti1–Ti3 pairs at 3.35 Å, all of the Ti1–V pairs at 4.57 Å, all of the Ti2–Ti3 pairs at 4.57 Å and none of the Ti1–Ti2 pairs at 4.62 Å)", "energy_meV_per_magnetic_atom": 0}, {"order": "spins opposed in half of the Ti1–Ti2 pairs at 3.12 Å, half of the Ti3–V pairs at 3.12 Å, all of the Ti1–Ti3 pairs at 3.35 Å, half of the Ti1–V pairs at 4.57 Å, half of the Ti2–Ti3 pairs at 4.57 Å and half of the Ti1–Ti2 pairs at 4.62 Å", "energy_meV_per_magnetic_atom": 6.1}, {"order": "spins opposed in none of the Ti1–Ti2 pairs at 3.12 Å, none of the Ti3–V pairs at 3.12 Å, half of the Ti1–Ti3 pairs at 3.35 Å, half of the Ti1–V pairs at 4.57 Å, half of the Ti2–Ti3 pairs at 4.57 Å and all of the Ti1–Ti2 pairs at 4.62 Å", "energy_meV_per_magnetic_atom": 7.4}, {"order": "spins opposed in all of the Ti1–Ti2 pairs at 3.12 Å, all of the Ti3–V pairs at 3.12 Å, all of the Ti1–Ti3 pairs at 3.35 Å, none of the Ti1–V pairs at 4.57 Å, none of the Ti2–Ti3 pairs at 4.57 Å and all of the Ti1–Ti2 pairs at 4.62 Å", "energy_meV_per_magnetic_atom": 13.6}]}, "structure": {"cell": {"a": 5.767, "b": 3.404, "c": 6.233, "beta": 89.96}, "sites": [["Ti", "1a", 0, 0, 0], ["Ti", "1c", 0, 0, 0.5], ["Ti", "1e", 0.5, 0.5, 0], ["V", "1h", 0.5, 0.5, 0.5], ["S", "2m", 0.3364, 0, 0.7478], ["S", "2n", 0.1665, 0.5, 0.2511]], "relaxed_in": "r²SCAN", "starting_structure": "a calculated one from the Alexandria database"}, "ground_state": {"method": "r²SCAN", "program": "dft", "energy_above_hull_meV_per_atom": 87}, "notes_on_the_results": {"notes": ["By their coarse meshes of k-points, the list's energies can be several meV off.", "The polarisation is averaged over about 0.1 eV, and is negative since it favours the minority spin.", "The magnetic order is undecided, since the lowest states are too close to rank with confidence. One of them has opposed spins and no net moment, and the values are for another. Spins are parallel out to 3.12 Å, and opposed in all of the Ti1–Ti3 pairs at 3.35 Å and in all of the Ti2–V pairs at 3.35 Å.", "This is the lowest state found from 17 collinear starts. The list's distances and energies, per Ti or V atom, are from rougher runs with fewer k-points, on the structure relaxed from parallel spins. Some spins of a parallel start turned over by themselves, so there is no relaxed parallel state to compare with. The list leaves out further states, from +13.5 up."]}}